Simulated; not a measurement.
{"formula": "Ta4AlP", "space_group": "P4/mcc", "property": "plasma frequency and Fermi velocity", "method": {"name": "r²SCAN", "program": "The DFT code and BoltzTraP2 26.3.1", "known_error": "In our tests on 28 metals, its plasma frequencies missed the measured ones by 13% in the median and were mostly too high, most of all in the magnets Fe and FeSn, at 1.7 and 2.6 times the measured."}, "notes": ["BoltzTraP2 interpolated the bands from 1716 irreducible k-points. The sums over the Fermi surface are at 300 K, without spin–orbit coupling. The plasma frequency is Drude's, unscreened. All electrons are taken to have one mean free path λ, which isn't calculated. Correlations that make electrons heavier are left out."], "values": {"plasma_frequency_eV": 2.35, "rms_fermi_velocity_1e5_m_per_s": 2.78, "resistivity_times_mean_free_path_1e-16_ohm_m2": 27.7, "lowest_plasma_frequency_eV": 2.33, "highest_plasma_frequency_eV": 2.36, "resistivity_times_mean_free_path_along_best_axis_1e-16_ohm_m2": 27.0, "resistivity_times_mean_free_path_along_worst_axis_1e-16_ohm_m2": 29.1}, "structure": {"cell": {"a": 6.159, "c": 5.139}, "sites": [["Ta", "8m", 0.1734, 0.3505, 0], ["Al", "2a", 0, 0, 0.25], ["P", "2c", 0.5, 0.5, 0.25]], "relaxed_in": "r²SCAN", "starting_structure": "a calculated one from the Alexandria database"}, "ground_state": {"method": "r²SCAN", "program": "dft", "energy_above_hull_meV_per_atom": 71, "magnetic_order": "none"}, "notes_on_the_results": {"notes": ["The plasma frequency is 2.36 eV in the ab plane and 2.33 along c, with a root mean square of 2.35. On their own k-mesh, these sums have 0.44 states per eV and atom at the Fermi level.", "The resistivity times λ is 27.0 × 10⁻¹⁶ Ω m² in the ab plane and 29.1 along c, with a harmonic mean of 27.7.", "The remaining notes are on the crystal's structure and ground state.", "Spin–orbit coupling takes the ground state's density of states at the Fermi level from 0.46 to 0.28 per eV per atom."]}, "run_times": {"this_property": ["r²SCAN single point with band energies (12 atoms, 250 k-points, bands at 48 k-points): 19 s on 4 vCPUs (AMD EPYC).", "r²SCAN single point with band energies, 9 runs (12 atoms, 250 k-points): from 8 s (bands at 115 k-points) to 21 s (bands at 858 k-points) on 16 vCPUs (AMD EPYC), summing to 2.4 min.", "BoltzTraP2, band interpolation and Boltzmann transport, 5 runs (12 atoms, 7 bands): from 3 s (48 irreducible k-points) to 21 s (1,716 irreducible k-points) on 4 vCPUs, summing to 37 s.", "Together these used 41 vCPU-minutes."]}}